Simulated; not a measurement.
{"formula": "IrSn", "space_group": "P6_3/mmc", "property": "relaxed structure and formation energy", "method": {"name": "r²SCAN", "program": "our DFT code", "known_error": "On alloys and other crystals with few anions or none in our tests, it missed measured formation enthalpies by 0.05 eV per atom and volumes by 1.5% on average."}, "notes": ["A learned potential took the relaxation's first steps, and DFT finished it. No distortion of lower symmetry was looked for, except any that an order of spins or orbitals brings, so the crystal may be unstable against one.", "The values with spin–orbit coupling rest on a further run, with no atom moved. All the others leave it out. In our tests on six compounds, our DFT code and VASP differed by 0.01 eV per atom on average in the coupling's effect on the formation energy.", "The hull is built from a list of measured and predicted phases of these elements, in the same method. Most of those were relaxed by a learned potential and then loosely by DFT, which in a few left the potential's cell as it was.", "In our tests the cohesive energies of 22 transition metals missed by 0.4 eV per atom on average, and a compound carries its elements' errors in proportion.", "The states at the Fermi level are averaged over about 0.1 eV.", "The formation energy is relative to fcc Ir and grey Sn.", "r²SCAN puts grey tin, the reference for Sn, about 0.1 eV per atom too far below white tin, the metal (against the real difference in Mehl et al., arXiv:2010.07168). So a metal's formation energy can be about 0.1 eV too high for each Sn atom, as our fit to measured intermetallics also finds, with a wide scatter. That changes its energy above the hull only where elemental Sn is a competing phase."], "values": {"formation_energy_eV_per_atom": -0.253, "energy_above_hull_meV_per_atom": 0, "cohesive_energy_eV_per_atom": 5.45, "band_gap_eV": 0.0, "states_at_fermi_level_per_eV_per_atom": 0.37, "unenhanced_sommerfeld_coefficient_mJ_per_K2_per_mol_of_atoms": 0.87, "density_g_per_cm3": 13.3, "volume_Å3_per_atom": 19.41, "magnetic_order": "none", "formation_energy_with_spin_orbit_eV_per_atom": -0.228, "band_gap_with_spin_orbit_eV": 0.0, "states_at_fermi_level_with_spin_orbit_per_eV_per_atom": 0.41, "dimensions_of_bonding": 3, "is_polar": false, "nearest_neighbours_Å": {"Ir–Sn": 2.7}, "neighbours": {"Ir": "6 Sn at 2.70 Å and 2 Ir at 2.82 Å", "Sn": "6 Ir at 2.70 Å [distorted trigonal prism]"}, "shortest_distances_of_other_pairs_Å": {"Sn–Sn": 3.64}, "lowest_mixture_of_other_formulas": [{"formula": "Ir5Sn7", "space_group": "I4mm", "share_of_atoms": 0.857, "formation_energy_eV_per_atom": -0.272, "structure_is_from": "the Materials Project"}, {"formula": "Ir", "share_of_atoms": 0.143}], "energy_above_that_mixture_meV_per_atom": -20}, "measured": ["Measured at an unlisted temperature: a = 3.980 Å and c = 5.556 Å (Zeitschrift für Metallkunde 37, 137, 1946; COD 1522618). Cells that old were often given in kX units, and so may be 0.2% too short. The relaxed volume is 1.9% larger.", "Measured: volume 19.05 Å³/atom (diffraction)."], "structure": {"cell": {"a": 3.989, "c": 5.634}, "sites": [["Ir", "2a", 0, 0, 0], ["Sn", "2c", "1/3", "2/3", 0.25]], "relaxed_in": "r²SCAN", "before_relaxation": {"source": "a measured one from the Crystallography Open Database", "space_group": "P6_3/mmc", "cell": {"a": 3.98, "c": 5.556}, "sites": [["Ir", "2a", 0, 0, 0], ["Sn", "2c", "1/3", "2/3", 0.25]]}}, "notes_on_the_results": {"notes": ["Learned potentials relaxed some other structures of this formula and put them higher, and DFT didn't calculate them. The nearest are in space groups P6/mmm and P2_13, and are estimated to lie about 75 and 165 meV per atom higher.", "The relaxed crystal is itself among the listed phases, one from the Materials Project, and the Materials Project or the COD lists a sample in its space group.", "No lower state came from starting with parallel spins."]}, "run_times": {"relaxation_and_ground_state": ["Our DFT code, r²SCAN single point, 4 runs (4 atoms): from 3 s (567 k-points, light settings) to 14 s (144 k-points, spin-polarised) on 4 vCPUs (Intel Xeon), summing to 37 s.", "Our DFT code, r²SCAN relaxation (4 atoms, 700 k-points, 6 steps): 22 s on 4 vCPUs (Intel Xeon).", "Our DFT code, r²SCAN relaxation (4 atoms, 3,468 k-points, 4 steps): 15 s on 16 vCPUs (Intel Xeon).", "Our DFT code, r²SCAN single point with band energies (4 atoms, 700 k-points, bands at 251 k-points): 10 s on 4 vCPUs (Intel Xeon).", "Our DFT code, r²SCAN single point with density of states (4 atoms, 2,250 k-points): 10 s on 4 vCPUs (Intel Xeon).", "Our DFT code, r²SCAN+SOC single point with density of states (4 atoms, 2,250 k-points): 23 s on 16 vCPUs (Intel Xeon).", "Together these used 15 vCPU-minutes."]}}